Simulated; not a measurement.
{"material": "amorphous Mo₄₄B₂₆Zn₁₈Al₁₂", "nominal_atomic_percent": {"Al": 12.0, "B": 26.0, "Mo": 44.0, "Zn": 18.0}, "how_its_cells_were_made": "The learned potential PET-MAD-S 1.6 cooled 6 melts of about 100 atoms (starting temperature 3400 to 3600 K) at 93 to 99 K/ps, with its pressure corrected to DFT's, to 45% of their starting temperature, and then to 300 K in a few ps. VASP, in r²SCAN at one k-point, without spin, then relaxed each glass's atoms and volume at 0 K. So fast a quench leaves more disorder than a real glass has, and the composition may really crystallise or unmix.", "cells": 6, "density": {"method": "The volume that VASP's r²SCAN gave after the learned potential's quench.", "known_error": "Against 31 measured amorphous metals it was 3% high on average, and its root-mean-square error in a change was 9%.", "g_per_cm3": 7.67}, "resistivity": {"method": "Calculated by the Kubo–Greenwood formula, in r²SCAN without spin, by our plane-wave PAW DFT code, at 500 eV on a shifted 3×3×3 mesh. The formula's delta function is broadened to a half-width of 0.1 eV at 1/e of its height. The cells' conductivities are averaged over the axes and then over the cells. The structure is VASP's relaxed one, with no thermal motion, so the temperature enters only by the Fermi function. Spin–orbit coupling, localisation beyond the cell, and a real sample's impurities, voids and surfaces are left out.", "known_error": "It narrowly missed our bar on 93 measured amorphous metals with under 40% of Mn, Fe and Co. It was about 10% low on average, and the root-mean-square error of the logarithm was 26% (32% among films), against 53% for one constant. By a split made afterwards, the 71 that are based on transition metals give 21% against 28%, with 83% of clearly different pairs in the right order, where our bar is 85%. All ten that measure over 300 µΩ cm came out at 0.4 to 0.7 of that. Only one of the 93 held nitrogen, and none was a boride or phosphide of an early transition metal.", "numerical_tests": "In tests on other cells, a 4×4×4 mesh moved seven resistivities by −2 to +7%. In PBEsol, 200 atoms moved three glasses' by about 1%, and raised a better conductor's by 19%. Our own sum on VASP's matrix elements agreed within 3% in three cells, in r²SCAN and PBEsol.", "cautions": ["Some of these results are doubtful; see the notes after them."], "at_300_k_microohm_cm": 183.0, "its_standard_error_over_the_cells": 7.0, "by_cell_microohm_cm": {"1": 181.0, "2": 175.0, "3": 188.0, "4": 171.0, "5": 176.0, "6": 216.0}, "at_other_broadenings_microohm_cm": {"0.05 eV": 188.0, "0.2 eV": 182.0, "0.4 eV": 172.0}, "notes_on_the_results": {"cautions": ["In cells 2, 4 and 6, the program found no broadening at which the conductivity is level at 300 K.", "Among the checked alloys that were calculated at 100 to 200 µΩ cm, one constant did as well as this method (22%), so a small difference from another such alloy may not be real."]}}, "thermal_conductivity": {"method": "The electrons' part is from the same Kubo–Greenwood sums, in r²SCAN without spin, by our plane-wave PAW DFT code. The vibrations' part is by the harmonic theory of Allen and Feldman, in r²SCAN without spin, by our plane-wave PAW DFT code. That relaxed the atoms of cells 1 and 2 again, and found the force constants by perturbation theory, at 500 eV and Γ with the levels smeared by 0.2 eV. They were interpolated to 4×4×4 wavevectors, and the theory's delta function was given a standard deviation of 0.71 to 0.72 meV. The structure is frozen at every temperature. Anharmonicity and the long free paths of sound waves are left out.", "known_error": "It failed our check on 17 totals from laboratories, with a root-mean-square error of the logarithm of 44%, against 42% for a guess from one resistivity for all. Without one paper's three Fe–Sn films, whose values are indirect, those are 27 and 39%. By a split made afterwards, the seven non-magnetic ones, all bulk glasses of Zr or Pd, give 9 and 15%, but are too few to judge by. The electrons' part has the resistivity's error. In five non-magnetic glasses the vibrations' part was 0.4 to 0.8 of what the measured total leaves after the Wiedemann–Franz law. Only room temperature was compared.", "cautions": ["Some of these results are doubtful; see the notes after them."], "total_at_300_k_w_per_m_k": 4.56, "electrons_part_at_300_k_w_per_m_k": 3.93, "their_lorenz_number_v2_per_k2": 2.4e-08, "vibrations_part_at_300_k_w_per_m_k": 0.62, "total_by_temperature_w_per_m_k": {"100 K": 1.8, "150 K": 2.54, "200 K": 3.23, "250 K": 3.9, "300 K": 4.56, "400 K": 5.86, "500 K": 7.17, "600 K": 8.49}, "notes_on_the_results": {"cautions": ["In cell 2, some interpolated modes away from Γ are imaginary, and are left out."]}}, "thermopower": {"method": "The same Kubo–Greenwood sums, in r²SCAN without spin, by our plane-wave PAW DFT code.", "known_error": "It isn't converged in the mesh or the broadening, and halving or doubling that flipped its sign in about a third of 270 alloys. In three papers' nine glasses, eight of them based on Ca or Ga, its sign was right, and its root-mean-square error was 4 µV/K, against 6 for guessing zero. It didn't follow their changes with composition.", "at_300_k_microvolt_per_k": -1.1, "its_standard_error_over_the_cells": 2.0, "at_other_broadenings_microvolt_per_k": {"0.05 eV": 0.5, "0.2 eV": -1.2}}, "density_of_states": {"method": "Our sums over the same levels, in r²SCAN without spin, by our plane-wave PAW DFT code, each broadened by exp(−x²/s²) with s = 0.15 eV, and counting both spins.", "known_error": "It wasn't checked against measurements. A measured Sommerfeld coefficient is larger than the bare one, by the electrons' coupling to vibrations and spins.", "at_the_fermi_level_per_ev_and_atom": 0.45, "bare_sommerfeld_coefficient_mj_per_k2_and_mole_of_atoms": 1.1, "by_depth_below_the_fermi_level_per_ev_and_atom": {"0.5 eV": 0.49, "1 eV": 0.56, "1.5 eV": 0.63, "2 eV": 0.69, "2.5 eV": 0.71, "3 eV": 0.71, "3.5 eV": 0.65, "4 eV": 0.56, "4.5 eV": 0.49, "5 eV": 0.4, "5.5 eV": 0.34, "6 eV": 0.28, "6.5 eV": 0.25, "7 eV": 0.37, "7.5 eV": 1.85, "8 eV": 1.48}}, "thermodynamics": {"method": "Our harmonic sums over the modes of cells 1 and 2, in r²SCAN without spin, by our plane-wave PAW DFT code, at constant volume and with no part for electrons or spins.", "known_error": "They weren't checked against measurements. They leave out anharmonicity, expansion, the glass transition and the configurational entropy.", "heat_capacity_j_per_g_k": {"100 K": 0.183, "150 K": 0.253, "200 K": 0.297, "250 K": 0.327, "300 K": 0.348, "400 K": 0.372, "500 K": 0.386, "600 K": 0.394}, "vibrational_entropy_at_300_k_j_per_k_and_mole_of_atoms": 25.2, "zero_point_energy_mev_per_atom": 52.1}, "run_times": ["r²SCAN ground state and Kubo–Greenwood sums in our DFT code, 6 runs (100 atoms): 120 to 140 s each on 16 vCPUs (AMD EPYC).", "r²SCAN relaxation, perturbation theory and Allen–Feldman sums in our DFT code, 2 runs (100 atoms): 445 to 460 s each on 16 vCPUs (AMD EPYC)."]}